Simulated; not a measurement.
{"formula": "LiBeSb", "space_group": "P6_3mc", "property": "Seebeck coefficient against doping and temperature", "of": {"carriers": "electrons"}, "method": {"name": "Boltzmann equation at a constant relaxation time, on r²SCAN's bands with spin–orbit coupling", "program": "The DFT code and BoltzTraP2 26.3.1", "known_error": "In our tests on 18 doped crystals with gaps under 1 eV in r²SCAN, it missed 76 measured coefficients by 24 μV/K in the median, and nine in ten by under 100."}, "notes": ["BoltzTraP2 interpolated the bands from 267 k-points that symmetry leaves distinct, and misses further points near the edges by about 1 meV.", "Each mass is that of one parabolic band with as many electrons and the same conductivity or Seebeck coefficient. Those are of the electrons alone, and count the undoped crystal's own among them.", "The values without an axis are for grains of all orientations side by side.", "While one sign of carrier conducts, the coefficient depends on how the relaxation time changes with energy, and not on its length. The second set of values has scattering in proportion to the density of states, which in doped crystals missed measurements by more, nearly always falling short, and sometimes had the wrong sign.", "Doping only moves the Fermi level in the static crystal's bands, which is crude at 10²¹ per cm³. Phonon drag and polarons are left out, and whether the crystal can be so doped or so heated isn't calculated.", "The remaining notes are on the crystal's structure and ground state.", "A real form can lie above another if it is made at high pressure or temperature. DFT can also misrank two forms, as r²SCAN puts rutile above anatase, and hcp Co above bcc.", "With spin–orbit coupling a gap in r²SCAN is usually too narrow, so it needn't be nearer the real one than the gap without."], "caution": "Some of these results are doubtful; see the notes after them.", "structure": {"cell": {"a": 4.162, "c": 6.768}, "sites": [["Li", "2a", 0, 0, 0], ["Be", "2b", "1/3", "2/3", 0.1484], ["Sb", "2b", "1/3", "2/3", 0.7649]], "relaxed_in": "r²SCAN", "starting_structure": "a measured one from the Crystallography Open Database"}, "values": {"net_doping_per_cm3": [1e+18, 1e+19, 1e+20, 1e+21], "seebeck_coefficient_microvolt_per_K": {"300 K": [-538, -342, -159, -60], "600 K": [-641, -443, -253, -114], "900 K": [-633, -514, -321, -159]}, "seebeck_coefficient_with_scattering_by_density_of_states_microvolt_per_K": {"300 K": [-487, -292, -118, -6], "600 K": [-574, -377, -186, -39], "900 K": [-256, -425, -236, -74]}, "seebeck_coefficient_by_axis_microvolt_per_K": {"a": {"300 K": [-538, -342, -159, -60], "600 K": [-641, -443, -252, -111], "900 K": [-660, -511, -318, -152]}, "c": {"300 K": [-537, -341, -157, -59], "600 K": [-640, -444, -254, -146], "900 K": [-402, -544, -358, -219]}}, "conductivity_over_relaxation_time_1e18_per_ohm_m_s": {"300 K": [0.078, 0.78, 7.8, 71], "600 K": [0.076, 0.76, 7.5, 69], "900 K": [0.079, 0.72, 7.1, 66]}, "conductivity_over_relaxation_time_by_axis_1e18_per_ohm_m_s": {"a": {"300 K": [0.11, 1.1, 11, 100], "600 K": [0.1, 1.0, 10, 95], "900 K": [0.11, 0.98, 9.7, 89]}, "c": {"300 K": [0.02, 0.2, 2.0, 15], "600 K": [0.019, 0.19, 1.8, 17], "900 K": [0.025, 0.19, 1.9, 20]}}, "undoped_seebeck_coefficient_microvolt_per_K": {"600 K": -19, "900 K": -53}, "undoped_seebeck_coefficient_with_scattering_by_density_of_states_microvolt_per_K": {"600 K": 637, "900 K": 428}, "undoped_seebeck_coefficient_by_axis_microvolt_per_K": {"a": {"600 K": -343, "900 K": -251}, "c": {"600 K": 662, "900 K": 428}}, "undoped_conductivity_over_relaxation_time_1e18_per_ohm_m_s": {"600 K": 0.00086, "900 K": 0.035}, "undoped_conductivity_over_relaxation_time_by_axis_1e18_per_ohm_m_s": {"a": {"600 K": 0.00087, "900 K": 0.037}, "c": {"600 K": 0.00083, "900 K": 0.03}}, "undoped_carriers_of_each_sign_per_cm3": {"600 K": 5300000000000000.0, "900 K": 2.3e+17}, "fermi_level_above_the_conduction_band_bottom_eV": {"300 K": [-0.1, -0.04, 0.04, 0.23], "600 K": [-0.25, -0.13, 0.0, 0.2], "900 K": [-0.43, -0.25, -0.07, 0.17]}, "conductivity_mass_in_electron_masses": {"300 K": [0.36, 0.36, 0.36, 0.4], "600 K": [0.37, 0.37, 0.38, 0.41], "900 K": [0.39, 0.39, 0.4, 0.43]}, "seebeck_mass_in_electron_masses": {"300 K": [1.4, 1.4, 1.4, 2.0], "600 K": [1.6, 1.6, 1.6, 2.1], "900 K": [1.8, 1.8, 1.9, 2.2]}, "highest_power_factor_over_relaxation_time_1e10_W_per_m_K2_s": {"300 K": 25, "600 K": 89, "900 K": 170}, "doping_at_that_power_factor_per_cm3": {"300 K": 1e+21, "600 K": 1e+21, "900 K": 1e+21}, "seebeck_coefficient_at_that_power_factor_microvolt_per_K": {"300 K": -60, "600 K": -114, "900 K": -159}, "with_a_coefficient_of_at_least_100_microvolt_per_K": {"highest_power_factor_over_relaxation_time_1e10_W_per_m_K2_s": {"300 K": 20}, "doping_at_that_power_factor_per_cm3": {"300 K": 2e+20}, "seebeck_coefficient_at_that_power_factor_microvolt_per_K": {"300 K": -124}}, "gap_of_these_bands_eV": 0.94}, "ground_state": {"method": "r²SCAN", "program": "dft", "energy_above_hull_meV_per_atom": 15, "magnetic_order": "none"}, "notes_on_the_results": {"notes": ["The undoped crystal's own electrons and holes change the coefficient by 10 μV/K or more up to 10¹⁸ per cm³ at 900 K, and the second set's often at heavier doping and lower temperature too. Those values hang on the gap, and on giving electrons and holes the same relaxation time. r²SCAN usually makes a gap too narrow. HSE06 gives these bands a gap of 1.12 eV.", "The bands have a gap of 0.94 eV, against a gap of 1.12 eV without spin–orbit coupling.", "Within 0.3 eV of their bottom, the conduction bands have minima at M (3 valleys). Valleys with a barrier of under 15 meV between them count as one.", "The undoped values hang on the gap, and the coefficient above all on the assumption that electrons and holes have the same relaxation time. At 600 and 900 K the two sets disagree even in its sign, so the bands alone don't settle it. At 600 K they hold only for a perfect crystal, since a real one's defects can outnumber so few carriers. At 300 K the gap is too wide for the sums to give them.", "The highest power factor is sought among the dopings of 10¹⁷ to 10²¹ per cm³ that give the coefficient the carriers' own sign, and leave the Fermi level within 0.5 eV of the gap. At 300, 600 and 900 K it is still rising at one of those limits. At 300 K its coefficient is under 100 μV/K in size, so the carriers' own conduction of heat would leave a poor thermoelectric.", "The remaining notes are on the crystal's structure and ground state.", "The crystal lies 15 meV per atom above another structure of this formula, one from the Materials Project in space group F-43m.", "Without spin–orbit coupling, a narrow gap in r²SCAN of a compound of Sb, Te, Hg or Tl can be too wide as well as too narrow."]}, "run_times": {"this_property": ["r²SCAN+SOC single point with band energies, 2 runs (6 atoms, 144 k-points): 11 s (bands at 3 k-points) and 22 s (bands at 48 k-points) on 4 vCPUs (Intel Xeon).", "r²SCAN+SOC single point with band energies, 2 runs (6 atoms, 144 k-points): 8 s (bands at 144 k-points) and 22 s (bands at 112 k-points) on 16 vCPUs.", "BoltzTraP2, band interpolation and Boltzmann transport (6 atoms, 14 bands, 267 irreducible k-points): 37 s on 4 vCPUs (AMD EPYC).", "BoltzTraP2, band interpolation and search for valleys (6 atoms, 14 bands, 267 irreducible k-points): 30 s on 4 vCPUs (AMD EPYC).", "Together these used 15 vCPU-minutes."]}}